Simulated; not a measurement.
{"formula": "K2PdSe10", "space_group": "Pbam", "property": "the gap and the moments in a hybrid functional", "method": {"name": "a hybrid functional, starting from the crystal as relaxed in r²SCAN+rVV10", "program": "dft", "settings": {"hybrid": "PBE0"}, "run_in": "PBE0", "as_run": ["The DFT code calculated the crystal as relaxed in r²SCAN+rVV10, with no atom moved, in PBE0, which has 25% exact exchange at every range, with the rest of exchange and correlation from PBE."], "in_general": "Bands and any moments are made self-consistent in the hybrid from the ground state's magnetic order, with atoms held and without spin–orbit coupling. The less a crystal screens, the more exact exchange it needs. In our tests against 125 nonmagnetic solids' measured gaps, HSE06 was mostly nearer where PBE0 gave under 5 eV, which averaged 0.5 too wide. PBE0 was nearer above. Beyond 6.5 eV both fell short. The DFT code gives the levels and the moments, and our own scripts find the band edges among them."}, "notes": ["The DFT code calculated the crystal as relaxed in r²SCAN+rVV10, with no atom moved, in PBE0, which has 25% exact exchange at every range, with the rest of exchange and correlation from PBE."], "values": {"band_gap_by_PBE0_in_eV": 2.3}, "structure": {"cell": {"a": 8.32, "b": 16.477, "c": 10.994}, "sites": [["K", "4g", 0.2234, 0.1222, 0], ["K", "4h", 0.2428, 0.387, 0.5], ["Pd", "4e", 0, 0, 0.2513], ["Se", "4g", 0.1443, 0.409, 0], ["Se", "4h", 0.1758, 0.1779, 0.5], ["Se", "8i", 0.0337, 0.8535, 0.2315], ["Se", "8i", 0.1539, 0.6516, 0.3318], ["Se", "8i", 0.2011, 0.3238, 0.1673], ["Se", "8i", 0.2085, 0.5167, 0.2701]], "relaxed_in": "r²SCAN+rVV10", "starting_structure": "a measured one from the Crystallography Open Database"}, "notes_on_the_results": {"notes": ["Band gap (PBE0): 2.30 eV, direct, at Γ. r²SCAN+rVV10's own gap is 1.00 eV, and direct."]}, "run_times": {"this_calculation": ["PBE0 single point with band energies (52 atoms, 4 k-points, bands at 2 k-points): 1.8 min on 32 vCPUs (Intel Xeon)."]}}